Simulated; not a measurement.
{"formula": "AgCd2InSe4", "space_group": "I-42m", "property": "point defect", "of": {"defect": "Sm on Cd's site"}, "method": {"name": "HSE06 supercell at one k-point, with the atoms held where r²SCAN+rVV10 left them after a search in PBEsol, and corrected for its size, with the 4f electrons of Sm held in the core, as many as Sm³⁺ has", "program": "VASP 6.6.1, with our DFT code for the band gap and the permittivities, and pydefect 0.10.1 for the correction", "known_error": "This sort of defect wasn't checked systematically, but donors' levels deeper than 0.1 eV were 0.3 eV from measured ones on average, and anion vacancies' 0.5 eV; any level at which the 4f shell of Sm gains or loses an electron is missing, and so is any charge that needs one."}, "notes": ["Charges from +1 to −1 were calculated, in a supercell of 48 atoms whose images lie 11.4 Å apart. There, at one mean-value k-point, away from Γ, VASP relaxed nine defect structures with PBEsol, and then, with r²SCAN+rVV10, the best at each charge that the defect held. A relaxation stops, often at its first step in the second functional, once it is predicted to gain under 4 meV more in the first or 8 meV in the second, and that gain is counted. One that runs out of steps may have up to 50 meV left. The size correction (after Kumagai and Oba) uses a static permittivity of 10.4 to 10.6 by axis.", "Only the nearest neighbours are listed, so longer bonds may be left out.", "A shallow level's depth isn't the hybrid's own, since the model takes its mass and permittivity from the study in r²SCAN.", "The remaining notes are on the crystal's structure and ground state.", "r²SCAN+rVV10 puts Cu's and Ag's filled d levels too high, so such a compound's gap is typically 0.6 to 1.1 eV too narrow, and can close."], "caution": "Some of these results are doubtful; see the notes after them.", "structure": {"cell": {"a": 6.115, "c": 11.978}, "sites": [["Ag", "2a", 0, 0, 0], ["Cd", "4d", 0, 0.5, 0.25], ["In", "2b", 0, 0, 0.5], ["Se", "8i", 0.2468, 0.2468, 0.3769]], "relaxed_in": "r²SCAN+rVV10", "starting_structure": "a calculated one from the Alexandria database"}, "values": {"host_band_gap_eV": 1.19, "stable_charges": [1, 0], "transition_levels": [{"charges": "+1/0", "above_valence_band_eV": 1.18, "below_conduction_band_eV": 0.01, "kind": "shallow donor"}]}, "ground_state": {"method": "r²SCAN+rVV10", "program": "our DFT code", "energy_above_hull_meV_per_atom": 1, "magnetic_order": "none"}, "notes_on_the_results": {"notes": ["VASP then ran HSE06 on two of the defect's structures and on the perfect cell, with the atoms held. Those are the states that were stable in r²SCAN or might become so, and the hybrid hasn't tested any other charge. The valence-band top is the perfect cell's highest level, moved by r²SCAN's step from its k-point to the true top, and the gap of 1.2 eV is HSE06's by our DFT code.", "As the Fermi level rises through the gap, the defect's charge goes from +1 to 0. (+1/0) is shallow: no deeper state of its electron was found, and a hydrogen-like model with a calculated band mass of 0.1 free-electron masses binds it by roughly 0.013 eV. No negative state was found to be stable in the gap.", "Counting from the valence-band top, the study from r²SCAN+rVV10's energies, in the same gap, has (+1/0) shallow, about 0.013 eV from the conduction-band bottom by a hydrogen-like model.", "At a charge of +1, it has 4 Se at 2.77 Å, where Cd had 4 Se at 2.64 Å.", "In HSE06 some of the charge is in a band at a charge of 0, so that state is left out.", "The 4f electrons of Sm are held in the core, so any band edge, level or trapping that they would bring is left out. At a charge of −1 the extra electrons spread widely from each of the search's usual starting structures that settled in PBEsol, whose conduction band lies too low. So four distorted starting structures were relaxed again at a k-point where that band lies 0.62 eV higher. The lowest structure that kept those electrons localised was relaxed in r²SCAN+rVV10 at the usual k-point, and kept them there too.", "These further numbers aren't settled. A state at a charge of 0 isn't counted, since some of the charge is in a band. If it is counted, then by HSE06's own states, at +1 and 0, (+1/0) lies 0.83 eV inside the conduction band. The energy of so spread an electron depends on the cell. At its one k-point, the perfect crystal's lowest empty level lies 1.08 eV above the conduction-band bottom, and the electron gains up to 0.10 eV by exchange with itself."]}, "run_times": {"this_property": ["Our DFT code, r²SCAN single point, 2 runs (8 atoms): 6 s (75 k-points) and 12 s (200 k-points) on 4 vCPUs (Intel Xeon 6975P-C).", "Our DFT code, r²SCAN single point with band energies, 3 runs (8 atoms): from 8 s (75 k-points, bands at 4 k-points) to 14 s (5×5×5 k-mesh, bands at 70 k-points) on 4 vCPUs, summing to 31 s.", "Our DFT code, HSE06 single point (8 atoms, 75 k-points): 36 s on 16 vCPUs (AMD EPYC).", "Our DFT code, r²SCAN DFPT Γ-point phonons, permittivity and Born charges with their ground state (8 atoms, 200 k-points, further k-points of its own for the field's response): 4.3 min on 4 vCPUs (Intel Xeon 6975P-C).", "pydefect, finite-size charge corrections, 11 runs: 2 to 3 s each on 4 vCPUs, summing to 24 s.", "Its runs, timed or not, include those on the perfect crystal, and the semilocal search for the defect's structures."]}}